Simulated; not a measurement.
{"formula": "La3Al2Sn2", "space_group": "Immm", "property": "Mössbauer parameters", "of": {"nucleus": "119Sn"}, "method": {"name": "r²SCAN", "program": "dft", "known_error": "In our tests its isomer shifts missed 27 measured ones by 0.12 mm/s on average, and its splittings were typically a quarter off, and too large for tin(II)."}, "notes": ["The parameters are for atoms at rest. Velocities are for the γ ray of 23.87 keV. The splitting has the sign of eQVzz, for the excited level's tabulated quadrupole moment Q of −132 mb (Stone, IAEA, INDC(NDS)-0833, 2021).", "The hyperfine field rests on the calculated magnetic order, leaves out its orbital and dipolar parts, and isn't given as a value. At Sb in Pd₂MnSb it was 15% too large (Phys. Rev. C 13, OSTI 7362589).", "The isomer shift is against CaSnO₃ or SnO₂, from the density at the nucleus by a straight line that is fitted to the measured shifts of 27 sites. How well it ranks similar crystals hasn't been tested.", "Spin–orbit coupling is left out, which can move the gradients at and beside Sn. In our tests it moved some heavy elements' by next to nothing, and Bi's in Bi₂Se₃ by over half.", "The gradients are those of the magnetic state, whose order, uneven filling of the orbitals or slight distortion can give a site a gradient or an asymmetry that the structure's symmetry forbids.", "The remaining notes are on the crystal's structure and ground state.", "r²SCAN can give a metal moments that are too large, or that the real one lacks, and can choose the wrong order."], "structure": {"cell": {"a": 4.418, "b": 4.637, "c": 19.978}, "sites": [["La", "2a", 0, 0, 0], ["La", "4j", 0.5, 0, 0.1863], ["Al", "4i", 0, 0, 0.437], ["Sn", "4j", 0.5, 0, 0.3588]], "relaxed_in": "r²SCAN", "starting_structure": "a calculated one from the Alexandria database"}, "values": {"sites": {"Sn": {"isomer_shift_mm_per_s": 1.81, "quadrupole_splitting_mm_per_s": 0.57, "Vzz_1e21_V_per_m2": -6.9, "asymmetry": 0.02, "Vzz_axis": "along b", "contact_hyperfine_field_T": null}}}, "ground_state": {"method": "r²SCAN", "program": "dft", "energy_above_hull_meV_per_atom": 0, "magnetic_order": "antiferromagnetic"}, "notes_on_the_results": {"notes": ["At Sn the calculation gives a contact hyperfine field of size 7.3 T.", "By Löwdin's projections, Sn's valence shell holds 1.27 s and 3.03 p electrons, of which the p orbital along the axis of Vzz holds 1.09 electrons, and the two across it 0.97 each on average. These counts move charge from anions to cations, so they compare only between sites with like neighbours, and to about 0.03 electron. In our tests an imbalance of under 0.2 electron followed the gradient poorly. In a few test crystals an s electron was worth about +3.6 mm/s of shift, and a p electron −0.4."]}, "run_times": {"this_property": ["r²SCAN single point with electric field gradients, 2 runs (14 atoms, spin-polarised): 28 s (216 k-points) and 50 s (504 k-points) on 16 vCPUs (AMD EPYC).", "r²SCAN single point (14 atoms, 240 k-points, spin-polarised): 52 s on 16 vCPUs (AMD EPYC).", "Together these used 35 vCPU-minutes."]}}